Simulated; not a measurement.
{"formula": "HfFeGe", "space_group": "I4/mmm", "property": "magnetic ordering temperature, exchange couplings and magnons", "method": {"name": "r²SCAN linear response, with a classical Monte Carlo", "program": "The DFT code and UppASD 6.0.2"}, "notes": ["These values belong to the calculated collinear order, which may well not be the real one, and another order would have others.", "The spins are turned slightly, with all the electrons free to relax, and the energy is mapped on E = −Σ J e·e over pairs of unit vectors, so a positive J favours parallel spins.", "The model leaves out anisotropy, which can hold a collinear order against a small gain.", "The Curie–Weiss temperature is much rougher than an ordering temperature, and can have the wrong sign where couplings compete.", "A coupling's neighbours are the number of such pairs that an atom of its first site has, on average.", "The values leave out spin–orbit coupling.", "The remaining notes are on the crystal's structure and ground state.", "r²SCAN puts the magnetic metals Cr, Fe and Co too low in energy beside many of their compounds, so one that has been made can seem unstable, most of all where that element is among its competing phases.", "r²SCAN can give a metal moments that are too large, or that the real one lacks, and can choose the wrong order."], "caution": "Some of these results are doubtful; see the notes after them.", "structure": {"cell": {"a": 3.734, "c": 13.752}, "sites": [["Hf", "4e", 0, 0, 0.1716], ["Fe", "4c", 0, 0.5, 0], ["Ge", "4e", 0, 0, 0.3737]], "relaxed_in": "r²SCAN", "starting_structure": "a calculated one from the Alexandria database"}, "values": {"curie_temperature_K": null, "mean_field_temperature_K": null, "curie_weiss_temperature_K": 1540, "model_keeps_the_order": false, "magnon_bandwidth_meV": null, "mean_spins_with_what_they_induce_μB": {"Fe": 2.57}, "chief_couplings": [{"pair": "Fe–Fe", "distance_Å": 2.64, "neighbours": 4, "J_meV": 90.6}, {"pair": "Fe–Fe", "distance_Å": 3.73, "neighbours": 2, "J_meV": 10.8}, {"pair": "Fe–Fe", "distance_Å": 3.73, "neighbours": 2, "J_meV": 3.6}, {"pair": "Fe–Fe", "distance_Å": 5.28, "neighbours": 4, "J_meV": -11.4}, {"pair": "Fe–Fe", "distance_Å": 5.9, "neighbours": 8, "J_meV": 6.7}, {"pair": "Fe–Fe", "distance_Å": 7.92, "neighbours": 4, "J_meV": -10.1}, {"pair": "Fe–Fe", "distance_Å": 8.35, "neighbours": 4, "J_meV": 6.9}, {"pair": "Fe–Fe", "distance_Å": 8.35, "neighbours": 4, "J_meV": 1.8}, {"pair": "Fe–Fe", "distance_Å": 9.06, "neighbours": 8, "J_meV": -1.8}, {"pair": "Fe–Fe", "distance_Å": 9.06, "neighbours": 8, "J_meV": 0.3}]}, "ground_state": {"method": "r²SCAN", "program": "dft", "energy_above_hull_meV_per_atom": 9, "magnetic_order": "ferromagnetic"}, "notes_on_the_results": {"notes": ["In this calculation it is a metal.", "All of one atom's couplings add up to: Fe +398 meV. The model fades them out between 12 and 24 Å, and each sum is of the faded ones, though the chief couplings are given whole.", "Cooled in UppASD, the model ends in another collinear order, 4.1 meV per spin below this order. That gain is 2.0% of the cooled state's energy. In that state the Fe–Fe pairs at 7.37 Å that are parallel in this order have a mean cosine of −1.00, and the Fe–Fe pairs at 9.06 Å that are parallel in this order have a mean cosine of −1.00.", "In a classical Monte Carlo (UppASD) the cooled state orders at 970 K, against 1570 K in mean field. Since that state isn't the collinear order that was calculated, neither of its temperatures is given as a value. Couplings from small turns may not hold so far from the calculated order, so they suggest only that turning some spins would lower it.", "The response is on a k-mesh of 1,125 points, with a smearing of 0.1 eV.", "A metal's distant couplings converge slowly. In our test on 142 metals of up to 16 atoms, by the force theorem, a k-mesh 1.5 times as fine, with the couplings faded out by 36 Å, changed the mean-field temperature by a median 1%. It changed those stiffnesses and magnon speeds that we would give as values by a median 3%, and one in ten by over 14%, and it reversed the order's stability against small turns in 9 of the metals.", "The remaining notes are on the crystal's structure and ground state.", "The crystal lies 9 meV per atom above another structure of this formula, one from our own calculations in space group Pnma."]}, "run_times": {"this_property": ["r²SCAN single point (6 atoms, 147 k-points, spin-polarised, light settings): 15 s on 4 vCPUs (Intel Xeon).", "r²SCAN single point with exchange couplings (6 atoms, 1,125 k-points, spin-polarised): 7.5 min on 4 vCPUs (Intel Xeon).", "UppASD, classical Heisenberg Monte Carlo temperature scan with the model's ground state (2 spins and 1,234 couplings per cell, supercells of some thousands of spins): 5.4 min on 4 vCPUs (AMD EPYC).", "Together these used 52 vCPU-minutes."]}}